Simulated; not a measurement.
{"material": "amorphous SiO₂/largely crystalline HfO₂ with an oxide layer of 75% Pr and 25% Gd", "family": "dipole layers between amorphous silica and largely crystalline hafnia", "design": {"dopant": "Pr", "codopant": "Gd", "share": 25}, "added_cations_1e14_per_cm2": {"Gd": 1.81, "Pr": 5.44}, "method": "Learned potentials made this structure. NEP89 quenched the two films, and PET-MAD relaxed them, and then, with every mass set to 25 u, melted the middle of the stack at 5000 K, held it at 3200 K for 4.5 ps, cooled it to 1400 K in 9 ps and then to 100 K, and relaxed it. r²SCAN in VASP at 420 eV (PAW, Γ point, dipole correction) then relaxed it for up to 12 steps, towards 0.12 eV/Å. Atoms tagged 0 stayed where the potentials put them, and those tagged 2 moved as one body. A threshold shift is the vacuum step of a blank, which is the same stack with a layer of HfO₂, less this stack's. The learned potential is poor for open 4f shells, so it melted Y in place of Gd, and only the DFT relaxation tells the two apart. There Gd is trivalent, with its 4f electrons held in the core, so their levels are left out of the gap. The learned potential is poor for open 4f shells, so it melted La in place of Pr, and only the DFT relaxation tells the two apart. There Pr is trivalent, with its 4f electrons held in the core, so their levels are left out of the gap. Our DFT code has no PAW file of Eu, Gd or Yb with 4f in the core, so VASP calculated these cells. The undoped ones are our DFT code's.", "check_against_measurements": "This method missed its check: for six elements, differences between mean shifts were 0.32 V off, where 0.25 was allowed and predicting no change gives 0.44. That supports a large change's direction, and not its size. The other quantities are unchecked. Measured with Gd alone, in other stacks: about −0.35 V from a cap of unknown dose, though +0.11 V without the gate's silicon overlayer (Caraveo-Frescas et al., Applied Physics Letters, 2012). No measured shift was compared for Pr.", "limits": "There is no silicon channel, gate metal or fixed charge, and the layer was put at the interface by hand. The potentials have no explicit long-range electrostatics. PET-MAD's energies favour large dipoles more than r²SCAN's do, so it probably exaggerates differences between layers. The slab's free faces can set its gap. The melt's height is fixed by an assumed volume for each oxide, which the added thickness mostly repeats.", "note": "This is one small glass. Its step scatters from glass to glass by 0.6 to 1.2 V, depending on the layer, so only the mean of many is a prediction. A state's shares are of its weight inside VASP's PAW spheres, and another division would give other shares.", "caution": "Some of these results are doubtful; see the notes after them.", "zero_of_the_shifts": "The blank only adds HfO₂ to HfO₂, which should shift nothing, yet its vacuum step lies 0.26 ± 0.05 V from that of the stack with no layer, for an unknown cause. So the zero of these shifts is unsure by about that much, and those from the blank were mostly more negative than the measured ones.", "threshold_shift_of_all_cells_V": {"mean": -0.551, "standard_error": 0.065, "cells": 128, "mean_from_the_stack_with_no_layer": -0.287}, "r2SCAN": {"vacuum_step_hafnia_less_silica_eV": -1.865, "slab_gap_eV": 3.851, "highest_filled_state_shares": {"Si": 0.0, "O": 0.93, "Hf": 0.01, "Pr": 0.05, "Gd": 0.0}, "lowest_empty_state_shares": {"Si": 0.0, "O": 0.15, "Hf": 0.85, "Pr": 0.0, "Gd": 0.0}, "threshold_shift_V": -0.067, "largest_force_left_eV_per_angstrom": 0.191, "dopants": {"Gd": {"effective_coordination_number": 4.71, "oxygen_bond_angstrom": 2.253, "share_of_its_oxygens_on_Si": 0.8, "share_of_its_oxygens_on_Hf": 0.1}, "Pr": {"effective_coordination_number": 5.4, "oxygen_bond_angstrom": 2.446, "share_of_its_oxygens_on_Si": 0.54, "share_of_its_oxygens_on_Hf": 0.42}}, "Si_O_Si_bridges": 41, "oxygens_on_one_Si": 14, "O_O_bonds": 0}, "structure_from_the_learned_potentials": {"cell_angstrom": [10.5, 10.5, 29.0], "elements": "Si O O O O Si Si O O O Si O Si O O Si Si O Si Si O O O O O O O Si O O Si O O O O O O O Si O Si Si O O Si O Si O O O O Si O O O O Si O O O Si O O Si O O Si O O Si Si Si O Hf Hf O O O O O O O O Hf O Hf O O O O O Hf O Hf O Hf O O O O O Hf Hf O O Hf Hf O O O O O Hf Hf O O O O Hf Hf O O O O Hf Hf O O O O Hf Hf O O Hf Hf O Hf Hf O O O Hf O Pr O O O Pr Pr Gd O Pr O O O Gd O Pr O O Pr O O", "tags": "00000101101101110010101010110010110000110110010101101101111000011010010022122212111111222121212112212111221211122211112212211211122222211221221111111111111111111111", "positions_angstrom": [[2.89, 8.423, 5.592], [7.888, 6.806, 5.941], [8.286, 2.009, 6.919], [9.665, 8.575, 5.444], [4.387, 8.602, 5.017], [4.53, 1.581, 15.632], [6.776, 9.222, 8.474], [4.329, 3.927, 9.224], [8.026, 4.867, 15.376], [8.072, 8.752, 7.61], [1.876, 1.779, 11.64], [10.136, 3.682, 9.531], [1.938, 3.24, 6.659], [7.014, 10.475, 9.449], [0.273, 5.385, 14.858], [9.388, 5.114, 9.592], [1.843, 8.073, 8.133], [3.144, 2.26, 6.18], [7.686, 9.711, 12.975], [1.388, 6.0, 6.134], [5.865, 2.091, 10.382], [4.971, 0.527, 5.427], [4.939, 8.489, 11.711], [1.742, 9.541, 5.235], [8.142, 4.956, 10.594], [8.966, 5.626, 8.129], [10.373, 6.249, 10.184], [7.602, 5.24, 12.082], [0.643, 9.047, 7.592], [0.4, 2.81, 6.355], [9.967, 2.087, 9.817], [2.182, 4.626, 5.896], [6.53, 6.475, 11.931], [9.037, 9.977, 13.846], [7.006, 9.18, 5.182], [5.868, 2.868, 5.871], [1.496, 6.551, 7.666], [10.315, 5.756, 5.837], [1.378, 6.6, 10.606], [6.41, 8.004, 9.533], [8.16, 8.385, 6.016], [7.115, 1.086, 10.632], [7.159, 0.599, 12.193], [10.125, 0.452, 5.965], [8.85, 5.644, 6.505], [2.557, 2.931, 10.755], [0.329, 9.528, 6.054], [1.949, 7.989, 9.758], [4.987, 1.571, 7.931], [8.454, 1.893, 10.292], [1.474, 7.117, 12.104], [9.874, 1.693, 6.936], [0.379, 1.54, 11.004], [5.921, 1.073, 14.896], [2.157, 7.042, 5.157], [4.106, 6.382, 14.83], [6.344, 7.94, 11.177], [2.382, 5.433, 10.136], [7.73, 8.684, 11.704], [5.635, 9.435, 7.347], [4.702, 1.822, 6.338], [6.578, 3.609, 8.233], [3.113, 8.473, 7.209], [9.364, 4.731, 14.41], [2.66, 0.404, 11.507], [1.97, 3.516, 8.244], [2.764, 3.968, 9.582], [10.328, 1.296, 8.421], [8.047, 4.34, 6.041], [5.418, 2.771, 8.989], [7.188, 3.207, 6.763], [5.518, 9.542, 5.734], [3.446, 2.206, 22.155], [10.445, 0.735, 23.548], [1.64, 7.449, 18.344], [6.941, 2.205, 22.16], [5.191, 4.693, 23.925], [5.196, 7.134, 23.976], [5.21, 8.731, 20.239], [5.197, 9.942, 23.921], [10.334, 3.767, 18.263], [8.663, 7.973, 16.288], [8.734, 9.199, 20.239], [3.456, 9.969, 19.857], [8.409, 1.778, 16.368], [10.362, 5.049, 19.841], [10.442, 4.733, 21.968], [10.44, 7.456, 22.163], [10.451, 9.984, 21.964], [7.275, 1.225, 18.909], [1.698, 9.939, 23.919], [5.25, 7.482, 18.407], [3.443, 4.734, 21.97], [3.452, 4.91, 19.79], [10.444, 2.208, 22.162], [6.986, 5.032, 19.818], [1.72, 8.802, 20.305], [3.444, 7.454, 22.166], [8.692, 4.693, 23.924], [1.734, 6.068, 19.907], [6.948, 7.452, 22.157], [1.453, 2.485, 18.469], [8.733, 7.56, 18.237], [5.506, 8.077, 16.453], [1.698, 1.881, 23.972], [3.446, 0.735, 23.547], [5.334, 2.342, 18.687], [8.69, 7.137, 23.983], [6.986, 8.938, 18.34], [5.005, 0.779, 19.948], [8.648, 3.626, 20.252], [3.45, 9.979, 21.965], [6.944, 5.986, 23.552], [8.692, 3.323, 22.45], [5.22, 3.576, 20.348], [6.973, 6.374, 18.154], [1.694, 7.455, 16.323], [1.714, 2.338, 13.14], [6.943, 0.737, 23.551], [8.693, 8.573, 22.448], [1.999, 0.724, 19.362], [1.691, 4.689, 23.924], [8.698, 9.946, 23.916], [8.666, 6.226, 20.029], [8.643, 2.569, 18.172], [1.693, 8.57, 22.448], [0.038, 8.881, 18.285], [1.517, 2.625, 16.504], [3.502, 6.151, 18.011], [5.192, 1.886, 23.978], [5.193, 3.325, 22.45], [5.197, 8.571, 22.449], [1.688, 7.131, 23.978], [6.944, 9.982, 21.967], [10.439, 5.985, 23.554], [6.829, 10.104, 19.92], [1.613, 3.568, 20.272], [1.694, 3.323, 22.448], [3.441, 5.984, 23.555], [5.171, 6.058, 19.955], [8.692, 1.886, 23.977], [6.945, 4.73, 21.969], [0.1, 10.101, 19.815], [4.588, 3.213, 15.527], [0.636, 1.456, 14.742], [9.422, 3.145, 14.07], [10.11, 1.272, 18.835], [1.834, 9.082, 13.956], [0.087, 7.721, 14.398], [3.432, 8.857, 15.624], [7.197, 2.858, 14.611], [3.231, 0.723, 15.212], [6.352, 6.651, 14.784], [6.845, 3.668, 18.239], [10.396, 6.361, 18.191], [6.831, 4.097, 12.874], [2.852, 8.908, 11.958], [4.881, 1.082, 17.192], [7.292, 10.013, 16.137], [3.455, 3.343, 18.421], [6.684, 8.99, 14.065], [2.792, 4.903, 15.802], [8.856, 5.73, 13.097], [3.423, 8.784, 18.221]]}, "structure_after_r2SCAN": {"cell_angstrom": [10.5, 10.5, 29.0], "elements": "Si O O O O Si Si O O O Si O Si O O Si Si O Si Si O O O O O O O Si O O Si O O O O O O O Si O Si Si O O Si O Si O O O O Si O O O O Si O O O Si O O Si O O Si O O Si Si Si O Hf Hf O O O O O O O O Hf O Hf O O O O O Hf O Hf O Hf O O O O O Hf Hf O O Hf Hf O O O O O Hf Hf O O O O Hf Hf O O O O Hf Hf O O O O Hf Hf O O Hf Hf O Hf Hf O O O Hf O Pr O O O Pr Pr Gd O Pr O O O Gd O Pr O O Pr O O", "tags": "00000101101101110010101010110010110000110110010101101101111000011010010022122212111111222121212112212111221211122211112212211211122222211221221111111111111111111111", "positions_angstrom": [[2.89, 8.423, 5.592], [7.888, 6.806, 5.941], [8.286, 2.009, 6.919], [9.665, 8.575, 5.444], [4.387, 8.602, 5.017], [4.427, 1.344, 15.319], [6.776, 9.222, 8.474], [4.348, 3.94, 9.183], [8.028, 4.552, 15.232], [8.072, 8.752, 7.61], [1.956, 1.926, 11.645], [10.137, 3.691, 9.527], [1.938, 3.24, 6.659], [7.024, 10.476, 9.435], [0.259, 5.218, 14.65], [9.389, 5.118, 9.581], [1.843, 8.073, 8.133], [3.144, 2.26, 6.18], [7.72, 9.628, 12.852], [1.388, 6.0, 6.134], [5.889, 2.092, 10.375], [4.971, 0.527, 5.427], [4.911, 8.58, 11.617], [1.742, 9.541, 5.235], [8.104, 4.988, 10.529], [8.966, 5.626, 8.129], [10.385, 6.235, 10.189], [7.513, 5.259, 11.991], [0.643, 9.047, 7.592], [0.4, 2.81, 6.355], [10.008, 2.097, 9.824], [2.182, 4.626, 5.896], [6.472, 6.514, 11.874], [9.078, 9.894, 13.707], [7.006, 9.18, 5.182], [5.868, 2.868, 5.871], [1.496, 6.551, 7.666], [10.315, 5.756, 5.837], [1.389, 6.603, 10.587], [6.355, 7.98, 9.468], [8.16, 8.385, 6.016], [7.144, 1.086, 10.599], [7.217, 0.6, 12.174], [10.125, 0.452, 5.965], [8.85, 5.644, 6.505], [2.562, 3.123, 10.792], [0.329, 9.528, 6.054], [1.912, 8.03, 9.76], [4.987, 1.571, 7.931], [8.498, 1.876, 10.302], [1.483, 7.071, 12.101], [9.874, 1.693, 6.936], [0.455, 1.611, 11.018], [5.771, 0.891, 14.502], [2.157, 7.042, 5.157], [4.038, 6.251, 14.636], [6.296, 7.96, 11.106], [2.449, 5.538, 10.027], [7.737, 8.691, 11.523], [5.635, 9.435, 7.347], [4.702, 1.822, 6.338], [6.578, 3.609, 8.233], [3.113, 8.473, 7.209], [9.352, 4.536, 14.241], [2.771, 0.572, 11.454], [1.97, 3.516, 8.244], [2.79, 4.043, 9.536], [10.328, 1.296, 8.421], [8.047, 4.34, 6.041], [5.424, 2.77, 8.983], [7.188, 3.207, 6.763], [5.518, 9.542, 5.734], [3.237, 2.168, 21.74], [10.236, 0.698, 23.133], [1.428, 7.376, 18.009], [6.732, 2.168, 21.745], [4.981, 4.655, 23.51], [4.987, 7.096, 23.561], [4.985, 8.688, 19.856], [4.988, 9.905, 23.506], [10.134, 3.696, 17.866], [8.41, 7.733, 15.945], [8.525, 9.156, 19.898], [3.242, 9.917, 19.456], [8.223, 1.572, 16.061], [10.156, 4.97, 19.442], [10.233, 4.696, 21.553], [10.231, 7.419, 21.748], [10.242, 9.947, 21.549], [7.094, 1.216, 18.617], [1.489, 9.902, 23.504], [5.029, 7.414, 18.092], [3.234, 4.696, 21.554], [3.235, 4.843, 19.388], [10.234, 2.17, 21.747], [6.761, 4.941, 19.406], [1.502, 8.731, 19.9], [3.235, 7.417, 21.75], [8.482, 4.655, 23.509], [1.526, 5.992, 19.546], [6.739, 7.415, 21.742], [1.209, 2.376, 18.116], [8.525, 7.456, 17.903], [5.358, 8.045, 16.184], [1.489, 1.844, 23.556], [3.237, 0.698, 23.131], [5.116, 2.296, 18.249], [8.48, 7.1, 23.568], [6.838, 8.848, 18.036], [4.767, 0.724, 19.51], [8.44, 3.58, 19.858], [3.241, 9.942, 21.55], [6.735, 5.949, 23.137], [8.483, 3.285, 22.035], [5.034, 3.501, 19.934], [6.722, 6.283, 17.753], [1.42, 7.434, 16.004], [1.832, 2.439, 13.163], [6.734, 0.7, 23.136], [8.484, 8.535, 22.033], [1.763, 0.624, 18.969], [1.482, 4.652, 23.509], [8.488, 9.908, 23.501], [8.434, 6.145, 19.613], [8.435, 2.506, 17.773], [1.484, 8.533, 22.033], [-0.222, 8.81, 17.909], [1.313, 2.33, 16.195], [3.282, 6.11, 17.682], [4.982, 1.848, 23.563], [4.984, 3.288, 22.035], [4.988, 8.533, 22.034], [1.478, 7.094, 23.562], [6.735, 9.945, 21.552], [10.23, 5.948, 23.138], [6.609, 10.08, 19.537], [1.409, 3.512, 19.89], [1.485, 3.286, 22.033], [3.232, 5.947, 23.14], [4.967, 5.984, 19.599], [8.482, 1.848, 23.562], [6.736, 4.693, 21.554], [-0.127, 10.034, 19.423], [4.363, 2.967, 15.308], [0.666, 1.045, 14.416], [9.43, 2.991, 13.735], [9.882, 1.236, 18.528], [1.546, 9.222, 13.729], [-0.067, 7.605, 14.17], [3.276, 8.549, 15.314], [7.231, 2.562, 14.15], [3.139, 0.438, 14.979], [6.4, 6.486, 14.774], [6.634, 3.597, 17.824], [10.206, 6.295, 17.858], [6.7, 4.104, 12.71], [2.802, 9.028, 11.809], [4.913, 0.864, 16.849], [7.063, 9.919, 15.91], [3.238, 3.258, 18.039], [6.732, 8.82, 13.876], [2.663, 4.588, 15.293], [8.76, 5.687, 13.049], [3.219, 8.717, 17.836]]}, "notes_on_the_results": {"known_limit": "Where our DFT code holds a lanthanide's 4f shell in the core, it uses pslibrary's PAW files with an added f projector. That projector was set by agreement with VASP, so a repeat in VASP isn't wholly independent. "}, "run_times": ["melt and quench of 2 cells with the learned potential PET-MAD, 64 runs (164 atoms): 1,934 to 5,823 s each on 4 vCPUs (AMD EPYC, Intel Xeon).", "r²SCAN relaxation in VASP, 128 runs (164 atoms): 898 to 4,539 s each on 16 vCPUs (AMD EPYC, Intel Xeon).", "HSE06 single point in VASP, 4 runs (164 atoms): 1,324 to 2,390 s each on 16 vCPUs (AMD EPYC, Intel Xeon)."]}